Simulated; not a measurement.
{"formula": "YNiSb2", "space_group": "P4/nmm", "property": "optical response and colour of a metal", "method": {"name": "r²SCAN", "program": "dft", "known_error": "In our tests on 21 metals, its reflectance near 633 nm missed the measured one by 4 percentage points in the median, but by 19 to 28 in copper, TiN and AuAl₂, and in an earlier test by 38 in VN."}, "notes": ["The spectrum is that of independent particles, without local fields or spin–orbit coupling. The free electrons' damping isn't calculated, but taken as 0.1 eV. The transitions between bands are smeared by 0.1 eV, and their lifetimes, which would smooth peaks and dips, are left out.", "A reflectance is a flat surface's at normal incidence, and the colour is that of its mirror reflection in daylight. They and ε are means over polarisations. The film is free-standing and has that mean ε, and the sunlight is AM1.5G. The sphere is far smaller than the wavelength, and a value for a range is a mean over photon energy. The dip is the lowest clear local minimum from 390 to 750 nm, and its place is only rough.", "The lowest plasmon is taken as the first energy at which ε₁ rises through zero with an ε₂ under 2, or under 5 if that zero is sharp. The strongest peak of energy loss can lie far higher. Over 8 eV ε₁ often grazes zero, so the plasmon can be many eV wide, and another zero could have counted. Its energy hasn't been tested against measurement."], "values": {"unscreened_plasma_energy_of_free_electrons_eV": 4.27, "least_unscreened_plasma_energy_over_polarisations_eV": 2.47, "polarisation_of_plasmon_and_onset": "across c", "lowest_plasmon_eV": 15.52, "interband_onset_eV": null, "reflectance_percent": {"450 nm": 53, "550 nm": 43, "633 nm": 48, "650 nm": 50}, "permittivity_at_633_nm": {"ε1": -1.1, "ε2": 9.5}, "dip_in_reflectance": {"wavelength_nm": 570, "reflectance_percent": 42}, "interband_ε2": {"0.5 eV": 96, "0.75 eV": 51, "1 eV": 30, "1.25 eV": 23, "1.5 eV": 13, "2 eV": 9.3, "3 eV": 10, "5 eV": 8.4}, "plasmonic_quality_−ε1/ε2_at_633_nm": 0.11, "colour_CIELAB": {"L*": 73, "a*": 2, "b*": -8, "C*": 8}, "sunlight_absorbed_by_an_opaque_piece_percent": 40, "daylight_through_a_10_nm_film_percent": 34, "width_of_hyperbolic_range_eV": 0.0, "absorption_of_a_small_sphere_in_water_um2_per_um3": {"400 to 700 nm": 18, "700 to 1350 nm": 6.1}, "mean_interband_ε2_from_800_to_2500_nm": 37}, "structure": {"origin_choice": 2, "cell": {"a": 4.339, "c": 9.461}, "sites": [["Y", "2c", 0.25, 0.25, 0.2395], ["Ni", "2a", 0.75, 0.25, 0], ["Sb", "2b", 0.75, 0.25, 0.5], ["Sb", "2c", 0.25, 0.25, 0.8631]], "relaxed_in": "r²SCAN", "starting_structure": "a calculated one from the Alexandria database"}, "ground_state": {"method": "r²SCAN", "program": "dft", "energy_above_hull_meV_per_atom": 73, "magnetic_order": "none"}, "notes_on_the_results": {"notes": ["The free electrons' plasma energy is 4.27 eV (4.9 across c and 2.5 along c). The plasmon is given for light polarised across c, where the crystal conducts best. That polarisation's ε₁ first rises through zero at 2.15 eV, but with an ε₂ of 11 that is too damped to count as a plasmon. The lowest zero that is sharp, or has little loss, is the plasmon at 15.52 eV.", "Up to 8 eV, the mean ε₂ of the transitions between bands has a local peak of 18 at 2.4 eV. For light polarised across c, the ε₂ of the transitions between bands is already over 1 at 0.3 eV, the lowest energy that is looked at, so no onset is given. A clear window, in which it stays under 1 just above the plasmon, is looked for only where the plasmon lies under 5 eV.", "At 633 nm, by axis, ε is −4.9 + 10i across c and 6.7 + 8.2i along c. Depending on the polarisation, it reflects 55% across c and 33% along c, a contrast of 22 points.", "Between 0.5 and 5 eV, a small sphere of it in water absorbs with its most prominent peak at 2.02 eV, where its cross-section for each volume is 17 μm² per μm³ and ε is −3.3 + 10i for the polarisation that absorbs most. By 5 eV that cross-section has risen further, to 54. The sphere's plasmon needs ε₁ near −3.5 and a small ε₂.", "From 2.41 eV to 4.49 eV, ε₁ is negative for one polarisation and positive for another, and that is the widest of several such stretches. But to count as hyperbolic it has to be larger in size than ε₂ in both, and no such range is 0.05 eV wide. Within that stretch it comes nearest at 2.62 eV, where ε is −7.8 + 15i across c and 6.1 + 12i along c."]}, "run_times": {"this_property": ["r²SCAN single point with independent-particle optics (8 atoms, 384 k-points, 192-point k-mesh for the optics, 133 bands, k·p interpolation between the k-points): 87 s on 4 vCPUs (Intel Xeon)."]}}